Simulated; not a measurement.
{"formula": "K2UBr5", "space_group": "Pnma", "property": "orbital make-up of the electronic states", "method": {"name": "r²SCAN+U (U = 1 eV on uranium), with Löwdin's projections of the states", "program": "dft", "known_error": "We haven't tested it with a U on an f shell, and without a U another choice of orbitals often changes a share by 10 to 60% of itself, and typically moves a centre by 0.1 eV, or by 0.3 for an early metal's d and 0.7 for a metal's p."}, "notes": ["The DFT code projects the states on free atoms' orbitals, made orthogonal by Löwdin's method, and our own script averages over energy, so counts and shares are approximate.", "A shell's centre is the mean energy of the middle 80% of its filled states, over all its element's atoms, and its marks are the means around their 10% and 90% points. Its count includes its share of the bonds, so a formally empty shell has one too.", "Energies are from the valence-band top, and states are counted down to −12 eV, or −17 for K 3p, U 6d and Br 4p. A shell may have gaps between its marks, so its centre is a mean and needn't be a level. Weight in a distant band can pull a mark far out, and the centre too.", "The U lowers the filled states of the shell that it acts on and raises the empty ones, so these figures depend on its size.", "In reality the 5f states of U are much changed by spin–orbit coupling and by correlation, which are left out, so their figures are only a rough guide.", "The shares of the highest filled and the lowest empty state are means over any states that are degenerate with them. Those within 0.3 eV can differ, since a flatter band nearby can outweigh that state.", "The rest of the states lies in shells that aren't named, such as most elements' outer s, or in no orbital, as between the atoms. Most metals' empty p shells aren't projected on, so their neighbours' counts and shares take in part of that weight.", "The d shell of U is wide enough to take in part of the neighbours' states, so its weight in the filled states can be too high.", "These states are calculated without spin–orbit coupling, which would split Br 4p.", "The remaining notes are on the crystal's structure and ground state.", "The ground state's moments on uranium are the spins alone, without the orbital moments that spin–orbit coupling brings. The real moments on uranium, and their order, may be quite different, or they may vanish.", "In our tests on UO₂, CeO₂ and CeF₃, the gap in r²SCAN+U was about 1 to 3 eV too narrow (against the measured gaps in Chen and Kaltsoyannis, J. Phys. Chem. C 126, 11426, 2022; Lukens et al., Chemical Science, 2023; and Itoh et al., Journal of Luminescence, 2009).", "With spin–orbit coupling a gap in r²SCAN+U is usually too narrow, so it needn't be nearer the real one than the gap without.", "r²SCAN+U can choose the wrong magnetic order, or give one to a crystal that really has none."], "caution": "The crystal's structure or ground state is in some doubt; see the notes after the results.", "values": {"filled_shells": {"K 3p": {"electrons_per_atom": 6.0, "centre_eV": -13.9, "lower_mark_eV": -14.0, "upper_mark_eV": -13.8}, "U 6d": {"electrons_per_atom": 1.7, "centre_eV": null, "lower_mark_eV": null, "upper_mark_eV": -2.9}, "U 5f": {"electrons_per_atom": 3.2, "centre_eV": -0.14, "lower_mark_eV": -1.8, "upper_mark_eV": 0.0}, "Br 4p": {"electrons_per_atom": 5.5, "centre_eV": -3.18, "lower_mark_eV": -4.3, "upper_mark_eV": -2.3}}, "shares_within_0.3_eV_of_the_valence_band_top_percent": {"U 5f": 95, "Br 4p": 5}, "shares_within_0.3_eV_of_the_conduction_band_bottom_percent": {"U 5f": 81, "U 6d": 13, "Br 4p": 3, "the rest": 3}, "shares_of_the_highest_filled_state_percent": {"U 5f": 92, "Br 4p": 7, "U 6d": 1}, "shares_of_the_lowest_empty_state_percent": {"U 5f": 54, "U 6d": 34, "Br 4p": 4, "the rest": 8}, "other_spins_edge_below_the_valence_band_top_eV": 2.09, "other_spins_edge_above_the_conduction_band_bottom_eV": 0.71, "top_and_bottom_have_opposite_spins": false}, "structure": {"cell": {"a": 13.426, "b": 9.245, "c": 8.486}, "sites": [["K", "8d", 0.1715, 0.0042, 0.0525], ["U", "4c", 0.0044, 0.25, 0.5749], ["Br", "4c", 0.006, 0.25, 0.9315], ["Br", "4c", 0.182, 0.25, 0.3681], ["Br", "4c", 0.2908, 0.25, 0.8333], ["Br", "8d", 0.0802, 0.5441, 0.6685]], "relaxed_in": "r²SCAN+U (U = 1 eV on uranium)", "starting_structure": "a calculated one from the Materials Project"}, "ground_state": {"method": "r²SCAN+U", "program": "dft", "energy_above_hull_meV_per_atom": 0, "magnetic_order": "ferromagnetic", "kind_of_order_is_decided_in_this_method": false}, "notes_on_the_results": {"notes": ["Part of U 6d lies far down, among the s bands, which pull its lower mark down to −15.4 eV, and can pull its centre too, which comes out at −5.31 eV, so neither is given as a value.", "The highest energy at which K 3p holds most of the states is −13.76 eV, and the next band begins 8.80 eV above that.", "The remaining notes are on the crystal's structure and ground state.", "The magnetic order is undecided, since the lowest states are too close to rank with confidence.", "The electrons with a U may settle in several states, and this is the lowest that a search found in this cell.", "The ground state's band edges weren't searched for again with spin–orbit coupling, so its gap with that may be too wide."]}, "run_times": {"this_property": ["r²SCAN+U single point with density of states (32 atoms, 3×3×3 k-mesh, 210-point k-mesh for the density of states, spin-polarised): 5.4 min on 16 vCPUs (AMD EPYC)."]}}